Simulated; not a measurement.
{"formula": "La2Pd4AuZn3", "space_group": "P-4m2", "property": "electric field gradients and quadrupole couplings", "method": {"name": "r²SCAN", "program": "our DFT code", "known_error": "These runs use's own PAW data, which differ from the ground state's."}, "notes": ["The gradients are for atoms at rest. Vzz is the tensor's principal value of largest size. A coupling is the size of eQVzz/h, for the isotope's tabulated quadrupole moment Q (Stone, IAEA, INDC(NDS)-0833, 2021). A site's number counts its element's sites in the structure's order.", "Spin–orbit coupling is left out, which can move the gradients at and beside Au. In our tests it moved some heavy elements' by next to nothing, and Bi's in Bi₂Se₃ by over half."], "caution": "Some of these results are doubtful; see the notes after them.", "structure": {"cell": {"a": 4.197, "c": 11.13}, "sites": [["La", "2g", 0, 0.5, 0.2508], ["Pd", "1a", 0, 0, 0], ["Pd", "1b", 0.5, 0.5, 0], ["Pd", "2g", 0, 0.5, 0.6535], ["Au", "1c", 0.5, 0.5, 0.5], ["Zn", "1d", 0, 0, 0.5], ["Zn", "2g", 0, 0.5, 0.8762]], "relaxed_in": "r²SCAN", "starting_structure": "a calculated one from the Alexandria database"}, "values": {"sites": {"La": {"Vzz_1e21_V_per_m2": 2.82, "asymmetry": 0.44, "isotope": "139La", "quadrupole_coupling_size_MHz": 14.1, "highest_NQR_line_MHz": 2.95}, "Pd1": {"Vzz_1e21_V_per_m2": 7.34, "asymmetry": 0.0, "isotope": "105Pd", "quadrupole_coupling_size_MHz": 117, "highest_NQR_line_MHz": 35.1}, "Pd2": {"Vzz_1e21_V_per_m2": 6.92, "asymmetry": 0.0, "isotope": "105Pd", "quadrupole_coupling_size_MHz": 110, "highest_NQR_line_MHz": 33.1}, "Pd3": {"Vzz_1e21_V_per_m2": -8.78, "asymmetry": 0.47, "isotope": "105Pd", "quadrupole_coupling_size_MHz": 140, "highest_NQR_line_MHz": 40.5}, "Au": {"Vzz_1e21_V_per_m2": 0.02}, "Zn1": {"Vzz_1e21_V_per_m2": -0.98, "asymmetry": 0.0, "isotope": "67Zn", "quadrupole_coupling_size_MHz": 2.89, "highest_NQR_line_MHz": 0.867}, "Zn2": {"Vzz_1e21_V_per_m2": -5.64, "asymmetry": 0.06, "isotope": "67Zn", "quadrupole_coupling_size_MHz": 16.6, "highest_NQR_line_MHz": 4.99}}}, "ground_state": {"method": "r²SCAN", "program": "our DFT code", "energy_above_hull_meV_per_atom": 80, "magnetic_order": "none"}, "notes_on_the_results": {"notes": ["At Au, a coarser mesh of k-points changes the gradient by 177%.", "By Löwdin's projections in our DFT code, Au's d orbitals hold 9.73 electrons, and dxy + dx²−y² − (dxz + dyz)/2 − dz² is +0.02, with z along the axis of Vzz. These counts move charge from anions to cations, so they compare only between sites with like neighbours, and to about 0.03 electron. A positive imbalance makes Vzz more positive, but uneven p orbitals, which aren't counted, often outweigh it.", "The gradient at Pd1, Pd2 and Pd3 is what is left of large parts that cancel. In our repeats of gradients over 0.3 × 10²¹ V/m² that passed our other checks, our DFT code's and VASP's sizes differed by over a quarter at 3 of 36 sites of Pd.", "The gradient at Au is less sure than the known error says. Those of linear gold(I) were 11 to 38% too small, and those of square-planar gold(III) up to 1.9 mm/s off, most of all where the measured one is near zero.", "At La, Pd1, Pd2, Pd3, Zn1 and Zn2, a coarser mesh of k-points may change the gradient by up to a quarter, or by 0.04 × 10²¹ V/m² where it is small.", "At Au the asymmetry comes out as 0.00, with Vzz along c, and 197Au's coupling and highest NQR line as 0.206 and 0.103 MHz. Only Vzz is given as a value, and it shows only that the gradient is near zero, since in a metal so small a one may be mostly the k-mesh's noise."]}, "run_times": {"this_property": ["Our DFT code, r²SCAN single point with electric field gradients (10 atoms, 1,960 k-points): 3.1 min on 4 vCPUs (Intel Xeon).", "Our DFT code, r²SCAN single point with electric field gradients on a coarser k-mesh as a check (10 atoms, 968 k-points): 41 s on 4 vCPUs (Intel Xeon).", "Our DFT code, r²SCAN single point (10 atoms, 432 k-points): 2.4 min on 4 vCPUs (Intel Xeon).", "Together these used 25 vCPU-minutes."]}}